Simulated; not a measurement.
{"formula": "Y2NiPt3Ge4", "space_group": "P-4m2", "property": "surface energy and work function", "of": {"face": "(0 0 1)", "terminations": ["half a plane of Pt, with Y at 1.28 Å beneath it as cut", "half a plane of Pt, with 2 Ge at 1.41 Å beneath it as cut"]}, "method": {"name": "r²SCAN on a slab", "program": "dft", "known_error": "In our r²SCAN tests, work functions were 0.2 eV too low on average and up to 0.7 (37 faces of 16 crystals), and five elements' mean surface energies within 21% of measurement; compounds' are untested."}, "notes": ["The surface stress is rough: in our test on one face of a metal, it went from 0.8 to 1.9 N/m with the mesh and the thickness.", "The cut leaves half of one plane on each side, and a face that ends in a whole plane can have very different values.", "The slab's two sides differ, so its energy and stress are their means, and any pair of numbers is in the order of the terminations.", "The slab is bare and stoichiometric. A learned potential (PET-OMat) chose its cut and starting positions, from which r²SCAN relaxed it, with its middle held. A reconstruction may have been missed, and no other thickness was tried.", "The values leave out spin–orbit coupling."], "structure": {"cell": {"a": 4.159, "c": 10.34}, "sites": [["Y", "2g", 0, 0.5, 0.2397], ["Ni", "1a", 0, 0, 0], ["Pt", "1b", 0.5, 0.5, 0], ["Pt", "2g", 0, 0.5, 0.6361], ["Ge", "1c", 0.5, 0.5, 0.5], ["Ge", "1d", 0, 0, 0.5], ["Ge", "2g", 0, 0.5, 0.8721]], "relaxed_in": "r²SCAN", "starting_structure": "a calculated one from the Alexandria database", "slab": {"atoms": 40, "thickness_A": 20.7, "surface_cell": {"a": 4.16, "b": 8.32, "gamma": 90.0}}}, "values": {"mean_surface_energy_J_per_m2": 1.49, "work_function_eV": [3.8, 5.08], "mean_tensile_surface_stress_averaged_over_directions_N_per_m": 1.7, "outer_atoms_move_out_from_slab_middle_A": [{"Pt": -0.39}, {"Pt": -0.52}]}, "ground_state": {"method": "r²SCAN", "program": "dft", "energy_above_hull_meV_per_atom": 24, "magnetic_order": "none"}, "notes_on_the_results": {"notes": ["The cut breaks 23.1 Y–Ge (3.40 Å), 14.5 Pt–Ge (2.44 to 2.51 Å) and 11.6 Y–Pt (3.21 Å) bonds per nm², for the two new faces together.", "Another cut of this face gives 1.59 J/m², as the mean of its two sides."]}, "run_times": {"this_property": ["The learned potential PET-OMat, first guess at the structure, which DFT may not use (10 atoms): 9 s on 4 vCPUs (AMD EPYC).", "The learned potential PET-OMat, screening and relaxations of candidate slabs, 3 runs (at most 112 atoms): from 37 s (1 face) to 4.7 min (13 faces) on 16 vCPUs (AMD EPYC), summing to 6.0 min.", "r²SCAN relaxation in a fixed cell, 4 runs (cell with vacuum): from 24 s (20 atoms, 81 k-points, 5 steps) to 3.4 min (50 atoms, 28 k-points, 6 steps) on 16 vCPUs, summing to 9.2 min.", "r²SCAN single point, 8 runs: from 29 s (10 atoms, 1,183 k-points) to 1.7 min (30 atoms, 78 k-points, cell with vacuum) on 16 vCPUs, summing to 9.5 min.", "Together these used 6.6 vCPU-hours.", "These runs were for 4 cuts of its faces together."]}}